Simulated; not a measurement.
{"formula": "Sc2FeRh5B2", "space_group": "P4/mbm", "property": "surface energy and work function", "of": {"face": "(1 0 0)", "terminations": ["half a plane of Sc, with Rh at 0.38 Å beneath it as cut", "half a plane of Sc, with B at 0.47 Å beneath it as cut"]}, "method": {"name": "r²SCAN on a slab", "program": "dft", "known_error": "In our r²SCAN tests on four faces of Fe and Ni, work functions were 0.25 to 1.0 eV too low, and Fe's mean surface energy matched measurement; other magnets' are untested."}, "notes": ["The slab was started in the crystal's magnetic order, and no other was tried at the face.", "The surface stress is rough: in our test on one face of a metal, it went from 0.8 to 1.9 N/m with the mesh and the thickness.", "The moments are sizes, for each element's outermost atoms, however deep those lie. Each is within a sphere whose radius is about 0.4 of its atom's shortest bond, so a change in that bond at the face changes the value by that alone.", "The cut leaves half of one plane on each side, and a face that ends in a whole plane can have very different values.", "The cut breaks 24.8 Sc–Rh (2.75 to 2.92 Å), 14.1 Rh–Rh (2.71 to 2.97 Å), 8.8 Sc–B (2.63 to 2.81 Å), 7.1 Fe–Rh (2.60 Å), 7.1 Rh–B (2.18 Å) and 3.5 Sc–Sc (3.05 Å) bonds per nm², for the two new faces together.", "The slab's two sides differ, so its energy and stress are their means, and any pair of numbers is in the order of the terminations.", "The slab is bare and stoichiometric. A learned potential (PET-OMat) chose its cut and starting positions, from which r²SCAN relaxed it, with its middle held. A reconstruction may have been missed, and no other thickness was tried.", "The remaining notes are on the crystal's structure and ground state.", "r²SCAN can give a metal moments that are too large, or that the real one lacks, and can choose the wrong order."], "structure": {"cell": {"a": 9.262, "c": 3.053}, "sites": [["Sc", "4g", 0.1749, 0.6749, 0], ["Fe", "2a", 0, 0, 0], ["Rh", "2c", 0, 0.5, 0.5], ["Rh", "8j", 0.0706, 0.2156, 0.5], ["B", "4g", 0.3756, 0.8756, 0]], "relaxed_in": "r²SCAN", "starting_structure": "a measured one from the Crystallography Open Database", "slab": {"atoms": 80, "thickness_A": 18.5, "surface_cell": {"a": 6.11, "b": 9.26, "gamma": 90.0}}}, "values": {"mean_surface_energy_J_per_m2": 2.46, "work_function_eV": [3.93, 3.59], "mean_tensile_surface_stress_averaged_over_directions_N_per_m": 2.0, "outer_atoms_move_out_from_slab_middle_A": [{"Sc": -0.37}, {"Sc": -0.34}], "moment_within_spheres_of_topmost_atoms_μB": [{"Rh": 0.18, "Fe": 3.4}, {"Rh": 0.2, "Fe": 3.32}], "their_moment_within_spheres_in_the_crystal_μB": [{"Rh": 0.35, "Fe": 3.47}, {"Rh": 0.35, "Fe": 3.47}]}, "ground_state": {"method": "r²SCAN", "program": "dft", "energy_above_hull_meV_per_atom": 0, "magnetic_order": "ferromagnetic"}, "notes_on_the_results": {"notes": ["Another cut of this face gives 2.38 J/m², as the mean of its two sides."]}, "run_times": {"this_property": ["The learned potential PET-OMat, first guess at the structure, which DFT may not use (20 atoms): 12 s on 4 vCPUs (AMD EPYC).", "The learned potential PET-OMat, screening and relaxations of candidate slabs, 5 runs: from 44 s (at most 96 atoms, 1 face) to 2.5 min (at most 96 atoms, 7 faces) on 16 vCPUs (AMD EPYC), summing to 6.9 min.", "r²SCAN relaxation in a fixed cell, 6 runs (spin-polarised, cell with vacuum): from 84 s (40 atoms, 36 k-points, 5 steps) to 9.1 min (60 atoms, 24 k-points, 5 steps) on 16 vCPUs (AMD EPYC), summing to 31 min.", "r²SCAN single point, 7 runs (spin-polarised): from 32 s (20 atoms, 900 k-points) to 9.6 min (80 atoms, 54 k-points, cell with vacuum) on 16 vCPUs (AMD EPYC), summing to 38 min.", "r²SCAN single point, 3 runs (spin-polarised): from 5.0 min (20 atoms, 756 k-points) to 11 min (40 atoms, 378 k-points) on 4 vCPUs (Intel Xeon), summing to 21 min.", "Together these used 22 vCPU-hours.", "These runs were for 6 cuts of its faces together."]}}